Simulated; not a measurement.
{"formula": "TiRh2Au", "space_group": "P4/mmm", "property": "magnetic moments under pressure", "method": {"name": "r²SCAN, from cells of slightly less and more volume with the shape and atoms relaxed, at 0 K", "program": "dft", "known_error": "In our tests of r²SCAN on three strongly magnetic metals, the net moment's fall with pressure was within 12% of the measured one in two of them, but three times too small in YFe₂, and in 29 crystals whose d ln m/d ln V was 1 or more, another meta-GGA found no magnetic order in half, and typically differed by a factor of two in the rest."}, "notes": ["The values leave out spin–orbit coupling."], "caution": "The crystal's structure or ground state is in some doubt; see the notes after the results.", "values": {"log_moment_slope_with_log_volume": 8.57, "hydrostatic_bulk_modulus_GPa": 223}, "structure": {"cell": {"a": 3.969, "c": 3.75}, "sites": [["Ti", "1a", 0, 0, 0], ["Rh", "2e", 0, 0.5, 0.5], ["Au", "1c", 0.5, 0.5, 0]], "relaxed_in": "r²SCAN", "starting_structure": "a calculated one from the Alexandria database"}, "ground_state": {"method": "r²SCAN", "program": "dft", "energy_above_hull_meV_per_atom": 18, "magnetic_order": "ferromagnetic", "kind_of_order_is_decided_in_this_method": false}, "notes_on_the_results": {"notes": ["With 2% less and more volume (steps of 0.02 in ln V), and the shape and atoms relaxed, in the same magnetic order, the pressure changes by +4.66 and −4.25 GPa, which is a bulk modulus of 223 GPa. Each 1% of volume changes a by 0.34% and c by 0.31%.", "The integral of the spin density's size, which is 0.20 μB per atom, changes by −20.75% when squeezed and by +13.53% when stretched, so d ln m/d ln V is 8.57. The net moment changes by −0.086 and +0.048 μB per formula unit.", "The remaining notes are on the crystal's structure and ground state.", "The magnetic order is undecided, since the lowest states are too close to rank with confidence. DFT often gives a metal weak moments that the real one lacks, so this one's may not be real."]}, "run_times": {"this_property": ["r²SCAN relaxation in a fixed cell, 7 runs (4 atoms, 3,528 k-points, spin-polarised, 1 step): 10 to 15 s each on 16 vCPUs, summing to 81 s."]}}